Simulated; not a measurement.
{"formula": "CaBi2Ta2O9", "space_group": "Cmc2_1", "property": "point defect", "of": {"defect": "W on Ta's site"}, "method": {"name": "r²SCAN supercell at one k-point, searched from several starting structures in PBEsol, relaxed in VASP, given its energies by single points in our DFT code, corrected for its size, and set against HSE06's band edges", "program": "VASP 6.6.1 for the supercells' structures, with our DFT code for their energies, our DFT code for the band edges and the permittivity, our DFT code for the search for higher spins, and pydefect 0.10.1 for the correction", "known_error": "Twenty donors' levels were 0.15 eV from measured ones on average, but the seven deeper than 0.1 eV were 0.4 off and the worst 1.4; formation energies were 0.5 eV off for Schottky and Frenkel pairs, nearly all in halides, and a like calculation of neutral oxygen vacancies was 0.8 eV off. All those tests but the oxygen vacancies' had VASP's energies for the supercells, and not our DFT code's. For those energies the cells weren't relaxed again in our DFT code, which would usually change the energies only slightly. A capture's relaxation and emission peak are more sensitive to that."}, "notes": ["Charges from +1 to −1 were calculated, in a supercell of 112 atoms whose images lie 11.0 Å apart. There, at one mean-value k-point, away from Γ, VASP relaxed ten defect structures with PBEsol, and then, with r²SCAN, the best at each charge that the defect held. A relaxation stops, often at its first step in the second functional, once it is predicted to gain under 4 meV more in the first or 8 meV in the second, and that gain is counted. One that runs out of steps may have up to 50 meV left. The size correction (after Kumagai and Oba) uses a static permittivity of 55 to 68 by axis.", "Where W has a partly filled d or f shell, its levels are less sure, since r²SCAN misplaces such a shell.", "Spin–orbit coupling is left out, though it is strong in the 5d shell of W, so any level or spin that involves that shell is less sure.", "The remaining notes are on the crystal's structure and ground state.", "With spin–orbit coupling a gap in r²SCAN is usually too narrow, so it needn't be nearer the real one than the gap without."], "caution": "Some of these results are doubtful; see the notes after them.", "structure": {"cell": {"a": 25.101, "b": 5.435, "c": 5.491}, "sites": [["Ca", "4a", 0, 0.2447, 0], ["Bi", "8b", 0.1989, 0.2213, 0.0418], ["Ta", "8b", 0.0815, 0.2525, 0.4659], ["O", "4a", 0, 0.3274, 0.4297], ["O", "8b", 0.0615, 0.0371, 0.7342], ["O", "8b", 0.0858, 0.4483, 0.1515], ["O", "8b", 0.1543, 0.1722, 0.4522], ["O", "8b", 0.251, 0.484, 0.2635]], "relaxed_in": "r²SCAN", "starting_structure": "a measured one from the Crystallography Open Database"}, "values": {"host_band_gap_eV": 4.25, "stable_charges": [1, 0, -1], "transition_levels": [{"charges": "+1/0", "above_valence_band_eV": 3.42, "below_conduction_band_eV": 0.83}, {"charges": "0/-1", "above_valence_band_eV": 4.0, "below_conduction_band_eV": 0.26}], "formation_energy_with_fermi_level_at_valence_band_top_eV": {"+1": -2.4, "0": 1.02, "-1": 5.02}, "formation_energy_with_fermi_level_in_mid_gap_eV": -0.28, "growth_for_these_energies": {"favours_the_defect": "most", "chemical_potentials_from_elements_at_0_K_eV": {"W": -3.16, "Ta": -5.6}, "in_equilibrium_with": ["elemental Bi", "solid BiTaO₄ from the Materials Project", "solid Bi₂WO₆ from the Materials Project", "solid CaWO₄ from the Materials Project"]}, "unpaired_electrons": {"+1": 0, "0": 1, "-1": null}, "capture_of_a_carrier": {"charge_before": 0, "captures": "hole", "zero_phonon_line_eV": 3.42, "relaxation_energy_eV": 0.84, "mean_phonon_energy_meV": 85, "huang_rhys_factor": 9.9, "classical_barrier_to_nonradiative_capture_eV": 1.98, "emission_peak_if_radiative_eV": 2.58, "emission_width_at_300_K_eV": 0.65}}, "ground_state": {"method": "r²SCAN", "program": "our DFT code", "energy_above_hull_meV_per_atom": 0, "magnetic_order": "none"}, "notes_on_the_results": {"notes": ["Aligned by the mean electrostatic potential, HSE06's valence-band top lies 0.54 eV below r²SCAN's, and its conduction-band bottom 0.28 eV above r²SCAN's, whose gap is 3.43 eV with the supercell's settings. These values leave out spin–orbit coupling, which narrows the ground state's gap by 0.15 eV. Unless it is said below, a deep level stays put while those edges move, so its depth changes by that edge's shift.", "The formation energies and levels are from single points in our DFT code with r²SCAN, at the same k-point, on the structures that VASP relaxed: the perfect cell's and the defect's at charges of +1, 0 and −1. The elements' energies are our DFT code's too, as the chemical potentials are. The structures, the spins, the orbitals that decide which states count and the relaxation that follows a capture are VASP's. So are r²SCAN's own gap and band edges above, and the energy by which the perfect crystal traps a carrier, which therefore compares only roughly with the energies here.", "At a charge of +1, it has 6 O at 1.80 to 2.04 Å, where Ta had 6 O at 1.88 to 2.10 Å. At a charge of 0, with one unpaired electron and 70% of the atoms' spin on one W, it has 6 O at 1.81 to 2.04 Å, where Ta had 6 O at 1.88 to 2.10 Å. At a charge of −1, with two unpaired electrons and 73% of the atoms' spin on one W, it has 6 O at 1.93 to 2.07 Å, where Ta had 6 O at 1.88 to 2.10 Å.", "Where a closed shell's last filled and first empty orbitals lay close in energy and were at least partly localised, our DFT code relaxed it in r²SCAN both without spin and as a triplet. For the charge of −1, where they lay 0.43 eV apart, the triplet was then relaxed in VASP too, and there it lies 0.04 eV lower than the closed shell, and so takes its place. So the spin at −1 is unsure in r²SCAN. No state with opposed spins and no net moment was sought.", "At a charge of 0 the defect can capture a hole from the valence-band top, which frees 3.42 eV. The atoms then move, by 1.9 amu^½ Å in mass-weighted distance, and give 0.84 eV to phonons, so the emission peaks at 2.58 eV. Of that relaxation, 0.30 eV is the correction for the cell's size, mostly for the ions' polarisation beyond it. The motion and its forces are only those within the cell. By the forces that set off that motion, the phonons' mean energy is 85 meV, and so the Huang–Rhys factor is 9.9. That makes the band 0.63 eV wide at half its height in the cold, and 0.65 eV at 300 K. The two states' parabolas cross 2.0 eV up, which is the classical barrier to capture without light. Any error in HSE06's gap passes into these energies. Stiff modes rule the phonons' mean energy, so the Huang–Rhys factor is a lower bound. This isn't the light of a transition within W's own d or f shells, which wasn't calculated. The hole is taken from its band's edge, though by this method it first traps itself in this crystal, by 0.53 eV, which would lower the zero-phonon line by as much. In our tests in GaN, this method's emission peaks were 0.15 to 0.9 eV too low.", "O₂ is taken as no richer than at 1000 K and 1 bar, and all else is at 0 K. With the Fermi level less than 2.40 eV above the valence-band top its energy is below zero, so it would form until it had pushed the Fermi level back.", "The level (0/−1) lies inside r²SCAN's own conduction band, and would leave the gap if it moved with that edge to HSE06's. Each charge's spin was chosen at a k-point that splits degenerate levels, and in PBEsol unless another came close there or a triplet was run as above, so a higher one may be the true one. Only the nearest neighbours are listed, so longer bonds may be left out. In such a compound of Bi and Ta, HSE06's gap may be too wide as well as too narrow, and the levels' depths err with it. The edges' error also passes into the formation energies of charged states, and of those with a shallow or localised carrier.", "The remaining notes are on the crystal's structure and ground state.", "Learned potentials relaxed some other structures of this formula and put them higher, and DFT didn't calculate them, so one may still be lower.", "Without spin–orbit coupling, a wide gap in r²SCAN of an oxide of Bi is typically within about 10% of the measured edge of absorption."]}, "run_times": {"this_property": ["Our DFT code, r²SCAN single point, 5 runs: from 22 s (28 atoms, 36 k-points) to 2.2 min (112 atoms, 1 k-point, spin-polarised) on 4 vCPUs, summing to 9.0 min.", "Our DFT code, HSE06 single point with band energies (28 atoms, 20 k-points, bands at 2 k-points): 2.3 min on 16 vCPUs (AMD EPYC).", "Our DFT code, r²SCAN single point with band energies (28 atoms, 72 k-points, bands at 4 k-points): 21 s on 16 vCPUs (AMD EPYC).", "Our DFT code, r²SCAN DFPT Γ-point phonons, permittivity and Born charges with their ground state (28 atoms, 36 k-points, further k-points of its own for the field's response): 5.5 min on 4 vCPUs (Intel Xeon 6975P-C).", "Our DFT code, r²SCAN DFPT Γ-point phonons with their ground state (28 atoms, 100 k-points): 2.7 min on 16 vCPUs (AMD EPYC).", "pydefect, finite-size charge corrections, 14 runs: 2 to 3 s each on 4 vCPUs, summing to 32 s.", "Our DFT code, r²SCAN relaxation of a supercell's atoms, to compare its spins (112 atoms, 1 k-point, 4 steps): 6.6 min on 4 vCPUs (Intel Xeon).", "Our DFT code, r²SCAN relaxation of a supercell's atoms, to compare its spins (112 atoms, 1 k-point, spin-polarised, 7 steps): 21 min on 16 vCPUs (Intel Xeon).", "Its runs, timed or not, include those on the perfect crystal, and any on an element, but not those behind its hull of competing phases."]}}